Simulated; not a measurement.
{"formula": "MgTi2O5", "space_group": "Cmcm", "property": "the paramagnet's gap, local moments and mass enhancement, from its d electrons' repulsion", "method": {"name": "DFT+DMFT, starting from the crystal as relaxed in r²SCAN", "program": "w2dynamics 1.1.5; Quantum ESPRESSO 7.5; TRIQS 4.0.2", "settings": {"double_counting": "following", "kelvin": 600, "anion_u": true}, "run_in": "r²SCAN+DMFT at 600 K", "by_quantity": ["band gap: r²SCAN+DMFT at 600 K, paramagnetic"], "in_general": "Dynamical mean-field theory solves open d shells' density–density repulsion by quantum Monte Carlo, without magnetic order, spin–orbit coupling or correlations between atoms. It starts from DFT, with a fixed U lowering anions' p levels. U is from linear response (±0.5 eV), and J 70% of the atom's. Gaps are mostly within 1 eV of measurement (Fe₂O₃'s is nearly doubled), γ within about threefold. Some Mott insulators stay metallic. Its bands are r²SCAN's, or PBEsol's if that loop fails, lets a d count run away or loses a high spin. In our tests its gaps on r²SCAN's and PBEsol's bands differed by up to about 0.8 eV, either way. On r²SCAN's its γ was lower in 9 of 10 metals, typically by 15%, and so further below measurement in 8. On r²SCAN's bands over a third of the high-spin oxides of Mn, Fe and Co didn't settle, and so got no values. On PBEsol's, the fluoride MnF₂'s gap is 2 to 4 eV too narrow. Quantum ESPRESSO gives the bands and U. TRIQS gives the orbitals and lattice sums, and w2dynamics the Monte Carlo, which TRIQS repeats. Our own scripts run the loop, fit the self-energy, and derive gaps, masses and γ.", "caveats": ["A broad band may give none, though it holds many states. The gap is found from a self-energy that is continued from imaginary frequencies, so gaps that differ by under about 0.4 eV may differ only by noise.", "Hund's coupling, the double counting and the use of a U on anions were chosen here to suit measured gaps, masses and heat capacities, perhaps including this crystal's.", "Real samples have Mg and Ti partly exchanged. This is the fully ordered structure."]}, "notes": ["DFT+DMFT of the paramagnet at 600 K, by w2dynamics and TRIQS on Quantum ESPRESSO's r²SCAN bands without spin (with a GGA's pseudopotentials). The p levels are lowered by a fixed U, from linear response in other compounds: 8 eV on O. The d shells have U from linear response in PBEsol and J at 70% of the free atom's: 4.6 and 0.57 eV for Ti."], "values": {"paramagnet's_state_by_DMFT_(insulator_semimetal_bad_metal_damped_metal_or_Fermi_liquid)": "insulator", "paramagnet's_gap_by_DMFT_in_eV": 4.8, "magnetic_ions'_share_of_the_states_at_the_poorer_edge_of_the_gap_by_DMFT_taken_as_0_if_there_is_no_gap_or_a_wide_band_sets_it_in_%": 0, "mass_enhancement_by_DMFT": null, "electronic_heat_capacity_coefficient_γ_by_DMFT_per_formula_unit_in_mJ/(mol_K²)": null, "paramagnet's_largest_lasting_local_moment_along_one_axis_by_DMFT_in_μB": 0.0, "largest_instantaneous_local_moment_along_one_axis_by_DMFT_in_μB": 1.14}, "structure": {"cell": {"a": 3.728, "b": 9.724, "c": 10.015}, "sites": [["Mg", "4c", 0, 0.196, 0.25], ["Ti", "8f", 0, 0.1328, 0.5672], ["O", "4c", 0, 0.7833, 0.25], ["O", "8f", 0, 0.0465, 0.113], ["O", "8f", 0, 0.3137, 0.0623]], "relaxed_in": "r²SCAN", "starting_structure": "a calculated one from the Materials Project"}, "notes_on_the_results": {"notes": ["The paramagnet is an insulator, with a gap of 4.8 eV, where the bands have a gap of 4.2 eV. In their nearest 0.5 eV, the main bodies of states are 3% Ti d on the filled side and 93% Ti d on the empty one. They begin 0.4 eV further apart than the gap's edges, so the few states that set it may be of another kind.", "Ti's d shell holds 1.45 electrons with its share of the bonds (1.67 in the bands), and that number fluctuates by ±0.93. Electrons in each orbital, lowest level first (x lies along a, and z at right angles to a and b): dxz 0.20; mixed 0.22; dxy 0.27; mixed 0.37; mixed 0.39.", "Ti's moment is 1.14 μB at any instant, as a root mean square along one axis, and 0.04 μB of that lasts rather than being screened. Its d states peak at about +3.2 and +5.3 eV from the middle of the gap. Peaks that lie over 1 eV away are rough, and may merge. A broad band may give none, though it holds many states. The gap is found from a self-energy that is continued from imaginary frequencies, so gaps that differ by under about 0.4 eV may differ only by noise."], "on_the_method": {"caveats": ["In their nearest 0.5 eV, the main bodies of states are 3% Ti d on the filled side and 93% Ti d on the empty one. They begin 0.4 eV further apart than the gap's edges, so the few states that set it may be of another kind."]}}, "run_times": {"this_calculation": ["Quantum ESPRESSO, DFPT@PBEsol linear-response Hubbard U with its ground state (16 atoms, 1 perturbed atom, coarse k- and q-meshes): 5.8 min on 16 vCPUs (AMD EPYC)."]}}